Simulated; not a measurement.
{"formula": "HfZn2", "space_group": "Fd-3m", "property": "electric field gradients and quadrupole couplings", "method": {"name": "r²SCAN", "program": "dft", "known_error": "In our tests on 74 crystals, none a known magnet or with a U, 83 quadrupole couplings lay typically 10% from the measured ones, but small ones can be far off, and in four salts with nearly degenerate d orbitals Fe's Mössbauer splittings were mostly 1.6 to 3 times too large."}, "notes": ["The gradients are for atoms at rest. Vzz is the tensor's principal value of largest size. A coupling is the size of eQVzz/h, for the isotope's tabulated quadrupole moment Q (Stone, IAEA, INDC(NDS)-0833, 2021).", "Spin–orbit coupling is left out, which can move the gradients at and beside Hf. In our tests it moved some heavy elements' by next to nothing, and Bi's in Bi₂Se₃ by over half.", "The gradients are those of the magnetic state, whose order, uneven filling of the orbitals or slight distortion can give a site a gradient or an asymmetry that the structure's symmetry forbids. Where it makes a site's atoms differ, the largest is given. An NQR line leaves out the hyperfine field of that order, which would split it.", "The remaining notes are on the crystal's structure and ground state.", "r²SCAN can give a metal moments that are too large, or that the real one lacks, and can choose the wrong order."], "structure": {"origin_choice": 2, "cell": {"a": 7.287}, "sites": [["Hf", "8a", 0.125, 0.125, 0.125], ["Zn", "16d", 0.5, 0.5, 0.5]], "relaxed_in": "r²SCAN", "starting_structure": "a measured one from the Crystallography Open Database"}, "values": {"sites": {"Hf": {"Vzz_1e21_V_per_m2": 0.0}, "Zn": {"Vzz_1e21_V_per_m2": 3.46, "asymmetry": 0.0, "Vzz_axis": "along ⟨111⟩", "isotope": "67Zn", "quadrupole_coupling_size_MHz": 10.2, "highest_NQR_line_MHz": 3.06}}}, "ground_state": {"method": "r²SCAN", "program": "dft", "energy_above_hull_meV_per_atom": 0, "magnetic_order": "ferromagnetic"}, "run_times": {"this_property": ["r²SCAN single point with electric field gradients (6 atoms, 16×16×16 k-mesh, spin-polarised): 15 s on 16 vCPUs (AMD EPYC).", "r²SCAN single point with electric field gradients (6 atoms, 2,000 k-points, spin-polarised): 22 s on 4 vCPUs (AMD EPYC).", "Together these used 5.5 vCPU-minutes."]}}